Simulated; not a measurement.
{"formula": "Pd8GaSn2", "space_group": "Immm", "property": "optical response and colour of a metal", "method": {"name": "r²SCAN", "program": "dft", "known_error": "In our tests on 21 metals, its reflectance near 633 nm missed the measured one by 4 percentage points in the median, but by 19 to 28 in copper, TiN and AuAl₂, and in an earlier test by 38 in VN."}, "notes": ["The spectrum is that of independent particles, without local fields or spin–orbit coupling. The free electrons' damping isn't calculated, but taken as 0.1 eV. The transitions between bands are smeared by 0.1 eV, and their lifetimes, which would smooth peaks and dips, are left out.", "A reflectance is a flat surface's at normal incidence, and the colour is that of its mirror reflection in daylight. They and ε are means over polarisations. The film is free-standing and has that mean ε, and the sunlight is AM1.5G. The sphere is far smaller than the wavelength, and a value for a range is a mean over photon energy.", "The lowest plasmon is taken as the first energy at which ε₁ rises through zero with an ε₂ under 2, or under 5 if that zero is sharp."], "structure": {"cell": {"a": 4.126, "b": 7.349, "c": 11.8}, "sites": [["Pd", "4g", 0, 0.2964, 0], ["Pd", "4i", 0, 0, 0.1416], ["Pd", "8l", 0, 0.2355, 0.3415], ["Ga", "2b", 0, 0.5, 0.5], ["Sn", "4j", 0.5, 0, 0.3153]], "relaxed_in": "r²SCAN", "starting_structure": "a calculated one from the Alexandria database"}, "values": {"unscreened_plasma_energy_of_free_electrons_eV": 4.92, "least_unscreened_plasma_energy_over_polarisations_eV": 4.67, "polarisation_of_plasmon_and_onset": "along b", "lowest_plasmon_eV": null, "interband_onset_eV": null, "reflectance_percent": {"450 nm": 57, "550 nm": 61, "633 nm": 62, "650 nm": 63}, "permittivity_at_633_nm": {"ε1": -8.1, "ε2": 19}, "interband_ε2": {"0.5 eV": 58, "0.75 eV": 38, "1 eV": 37, "1.25 eV": 35, "1.5 eV": 27, "2 eV": 18, "3 eV": 9.0, "5 eV": 5.9}, "plasmonic_quality_−ε1/ε2_at_633_nm": 0.42, "colour_CIELAB": {"L*": 82, "a*": 0, "b*": 4, "C*": 4}, "sunlight_absorbed_by_an_opaque_piece_percent": 35, "daylight_through_a_10_nm_film_percent": 26, "width_of_hyperbolic_range_eV": 0.0, "absorption_of_a_small_sphere_in_water_um2_per_um3": {"400 to 700 nm": 20, "700 to 1350 nm": 4.4}, "mean_interband_ε2_from_800_to_2500_nm": 37}, "ground_state": {"method": "r²SCAN", "program": "dft", "energy_above_hull_meV_per_atom": 60, "magnetic_order": "none"}, "notes_on_the_results": {"notes": ["The free electrons' plasma energy is 4.92 eV (4.7 along a, 5.3 along b and 4.8 along c). The plasmon is given for light polarised along b, where the crystal conducts best. That polarisation's ε₁ first rises through zero at 4.41 eV, but with an ε₂ of 6.1 that is too damped to count as a plasmon. That polarisation has no plasmon up to 24 eV.", "For light polarised along b, the ε₂ of the transitions between bands is already over 1 at 0.3 eV, the lowest energy that is looked at, so no onset is given.", "At 633 nm, depending on the polarisation, it reflects 63% along a, 61% along b and 63% along c, a contrast of 2 points.", "The absorption of a small sphere of it in water has no strong, clear peak between 0.5 and 5 eV, but rises to 65 μm² per μm³ by 5 eV. The sphere's plasmon needs ε₁ near −3.5 and a small ε₂.", "From 4.41 eV to 5.46 eV, ε₁ is negative for one polarisation and positive for another, and that is the widest of several such stretches. But to count as hyperbolic it has to be larger in size than ε₂ in both, and no such range is 0.05 eV wide. Within that stretch it comes nearest at 4.64 eV, where ε is −0.27 + 5.9i along a, 0.01 + 6.3i along b and 0.25 + 5.5i along c."]}, "run_times": {"this_property": ["r²SCAN single point with independent-particle optics (11 atoms, 432 k-points, 188 bands, k·p interpolation between the k-points): 5.5 min on 4 vCPUs (Intel Xeon)."]}}